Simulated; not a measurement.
{"formula": "HgUO4", "space_group": "Cmmm", "property": "band gap", "method": {"name": "HSE06, without phonons or spin–orbit coupling, but for the values that name the coupling", "program": "dft", "known_error": ""}, "notes": ["The change that spin–orbit coupling makes to the gap is from HSE06 made self-consistent with it.", "Coordinates of k are in the reciprocal axes of the conventional cell."], "structure": {"cell": {"a": 6.677, "b": 7.367, "c": 3.686}, "sites": [["Hg", "2a", 0, 0, 0], ["U", "2c", 0.5, 0, 0.5], ["O", "4g", 0.3068, 0, 0], ["O", "4j", 0, 0.2487, 0.5]], "relaxed_in": "r²SCAN+rVV10", "starting_structure": "a calculated one, made by putting other elements into a structure from the Materials Project or the Crystallography Open Database and relaxing it with the learned potential PET-OMat"}, "values": {"band_gap_eV": 3.42, "gap_type": "indirect", "valence_top_at": "zone-boundary point k = (0.5, 0.5, 0)", "conduction_bottom_at": "zone-boundary point k = (0, 0, 0.5)", "least_direct_gap_eV": 3.71, "least_direct_gap_at": "zone-boundary point k = (0, 0, 0.5)", "band_gap_with_spin_orbit_eV": 3.22, "least_direct_gap_with_spin_orbit_eV": 3.42}, "ground_state": {"method": "r²SCAN+rVV10", "program": "dft", "energy_above_hull_meV_per_atom": 0, "band_gap_eV": 1.94, "band_gap_with_spin_orbit_eV": 1.68, "magnetic_order": "none"}, "notes_on_the_results": {"notes": ["A uranyl group also absorbs light from about 2.5 eV (Skrodzki et al., 2018, Sci. Rep. 8, 11629), by an excitation within the group, which a band gap leaves out."]}, "run_times": {"this_property": ["HSE06 single point with band energies, 2 runs (6 atoms): 12 s (54 k-points, bands at 2 k-points) and 20 s (90 k-points, bands at 5 k-points) on 16 vCPUs.", "HSE06+SOC single point with band energies (6 atoms, 54 k-points, bands at 2 k-points): 87 s on 16 vCPUs (Intel Xeon).", "Together these used 32 vCPU-minutes."]}}